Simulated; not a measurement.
{"formula": "HfNbMn4", "space_group": "F-43m", "property": "magnetocrystalline anisotropy and orbital moments", "method": {"name": "r²SCAN with spin–orbit coupling, in the projected form, by second variation, summed by tetrahedra, without the spins' canting", "program": "dft", "known_error": "On 20 ferromagnetic metals in our tests, given their measured structures and orders, it had the measured easy direction for 16 and the anisotropy constant within a factor of two for 10, but another order can reverse its sign. r²SCAN has no unique form for spins that can tilt. On 60 random magnets with small cells, in the DFT code but with smearing, older PAW data and coarser k-meshes, the spin–orbit part in its multicollinear form, which we trust less, differed from the projected form's by a median of 21%, and had the other sign for 6."}, "notes": ["With so heavy an element, second variation can be a third off a self-consistent result.", "The anisotropy is for 0 K, and includes the dipolar energy. We haven't tested the orbital moments against measurements.", "The remaining notes are on the crystal's structure and ground state.", "r²SCAN can give a metal moments that are too large, or that the real one lacks, and can choose the wrong order.", "r²SCAN's large moments on Mn made several metals' volumes over 5% too large in our tests."], "caution": "The crystal's structure or ground state is in some doubt; see the notes after the results.", "values": {"anisotropy_constant_MJ_per_m3": 1.13, "anisotropy_energy_meV_per_magnetic_atom": 0.16, "easy_axis": "[110]", "hard_axis": "[−0.43 0.43 1]", "direction_is_clear_of_the_k_point_error": true, "orbital_moments_μB": {"spins along [110]": {"Hf": 0.013, "Nb": -0.029, "Mn": -0.008}, "spins along [−1 1 −0.87]": {"Hf": -0.014, "Nb": -0.024, "Mn": -0.005}}}, "structure": {"cell": {"a": 7.192}, "sites": [["Hf", "4a", 0, 0, 0], ["Nb", "4c", 0.25, 0.25, 0.25], ["Mn", "16e", 0.6252, 0.6252, 0.6252]], "relaxed_in": "r²SCAN", "starting_structure": "a calculated one from the Alexandria database"}, "ground_state": {"method": "r²SCAN", "program": "dft", "energy_above_hull_meV_per_atom": 38, "magnetic_order": "antiferromagnetic"}, "notes_on_the_results": {"notes": ["In the calculated order, spins are opposed in 7/12 of the Mn–Mn pairs at 2.54 Å. The real crystal's pattern can be another.", "Spin–orbit coupling is added to the collinear state by second variation. In r²SCAN the spin moments within atomic spheres are Hf ±0.06; Nb ±0.60; Mn ±3.14, ±3.11 and ±3.09 μB. The magnetic atoms are taken to be those of Mn.", "The easiest direction is [110]. Spins along [−1 1 −0.87] cost 0.164 meV per magnetic atom more, and along [−0.43 0.43 1], the hardest, 0.239. The barrier between the first two is K = 1.13 MJ/m³, to within about 0.10 from the k-points and how they are summed. The order has less symmetry than the crystal, and this is for the domain whose spins are reversed by the shortest step along [101] and kept by that along [011].", "In meV per magnetic atom, the energy along [−1 1 −0.87] less that along [110] is made of +0.106 from spin–orbit coupling in second variation with smearing, +0.028 from removing the smearing and +0.030 from the dipolar fields between the atoms (without a sample's shape). Half the change in each element's spin–orbit energy is Hf +0.040, Nb −0.025, Mn +0.091. That splits what two elements cause together equally between them, and would add up to the first part if second order were exact.", "Orbital moments are means over a site's atoms, projected on orthogonalised (Löwdin) atomic orbitals, in second variation, and positive where parallel to the atom's spin.", "The dipolar part is summed over the spin density of the run without spin–orbit coupling. It leaves out each atom's field on itself, taking an atom to be all the points that lie nearest to it.", "In its projected form, r²SCAN sees the spin density only along the direction that is being tested, so a tilt of the spins away from that direction has no exchange field. Symmetry lets the spins cant when they lie along some of these directions. The projected form leaves out the energy of that canting, which can exceed the whole anisotropy, and reverse its sign.", "The finest k-mesh has 6,480 points. The directions' energies are summed on it by tetrahedra, which have no smearing but converge more slowly with the k-mesh. The density, the spin and orbital moments and the elements' shares have a Gaussian smearing of 0.1 eV. The PAW data and the cutoff, of 528 eV, are the defaults of the DFT code.", "The remaining notes are on the crystal's structure and ground state.", "In its magnetic order, a distortion strains the crystal by up to 2.0% and shifts atoms by up to 0.09 Å, which is averaged out in the structure that is given."]}, "run_times": {"this_property": ["r²SCAN single point (12 atoms, 240 k-points, spin-polarised): 31 s on 8 vCPUs (Intel Xeon).", "NumPy and SciPy, dipolar sum over the spin density: 3 s on 8 vCPUs (Intel Xeon).", "r²SCAN single point with force-theorem magnetic anisotropy, continued from the converged state, 2 runs (12 atoms, 240 k-points, spin-polarised): 10 min (1,920-point k-mesh for the non-self-consistent bands) and 28 min (6,480-point k-mesh for the non-self-consistent bands) on 8 vCPUs (Intel Xeon).", "Together these used 5.1 vCPU-hours."]}}